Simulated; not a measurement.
{"series": "N atoms in place of O in amorphous Ga–Zn oxides", "what_changes": "Zn's share of the cations, and the rate of cooling where the members' names differ in it", "about": "These values are gathered from the members' own records, and the series may have further members that aren't given here. A pair of members is compared in the methods that have both. The methods disagree on it if two put it in opposite orders, each by more than any stated margin, and it's otherwise too close to tell if one is within that margin. Signs are counted likewise. A percentage is null where the mean size is within the margin. Agreement between methods doesn't show that they're right.", "quantities": [{"quantity": "the mean over sites of the level (+1/−1) from the conduction edge, in eV", "methods_and_checks": ["Plane-wave PAW DFT in our DFT code, in periodic amorphous cells of about 72 metal atoms that a learned potential quenched and r²SCAN relaxed. r²SCAN found the structures, and the hybrids are single points there. DD-PBE0 has 1/ε∞ of exact exchange, and HISS is a double range-separated hybrid. Each site is an O that was chosen at random, apart from its cell's others. \"HSE06, relaxed\" is no single point, but has each structure converged again in HSE06. At each charge DFT relaxed starting structures about the site. Where a first round of those gave a form of the wanted sort, with an even number of electrons, a learned potential proposed more. The lowest form of that sort was taken, which needn't be the lowest in the cell. Where hops were searched, it then settled, step by step, into any lower minimum that it reaches with its charge kept, either over less than 0.2 eV or, if that minimum is no hop away, by a way no higher than its lowest hop. The film wasn't annealed about it. At −1 it's the ion N³⁻ at the chosen O's site, or within 2.5 Å of it. At 0 that N has one hole, and at +1 it's bonded to a neighbouring O, wherever the two then lie. A lone N with two holes, or one that is bonded to several O, wasn't searched. A single hole counts as trapped if two atoms have at least 0.45 of its spin in r²SCAN, by Hirshfeld's moments. r²SCAN tends to spread a hole, and to distort the film too little about it. It may find none where a hybrid would, and the hybrids' single points may bind one too weakly. That, or a missed form, would make the correlation energy U too low. A formation energy has the Fermi level at the same method's conduction edge, counts N from ½N₂ and O from ½O₂ at rest, and has Kumagai and Oba's correction for a charge's images. A level (q/q′) is the Fermi level at which those charges' lowest forms tie. Unless they say otherwise, levels are counted from the same method's conduction edge in the perfect cell, with its atoms at rest, so a positive one is in the band. The valence edge is that cell's highest filled level, and a level under it means that the holes would rather be in the band. Two charges' forms may lie at different places, and what is calculated from both then includes the energy of that move. A site that has no such form, as one that traps nothing, has no value. Two sites that lead to one form count once. The methods share their sites, so they can agree on a difference that is only the sites' scatter. At 30 sites of ten such defects in three compositions, r²SCAN's search was repeated with up to twice the starts and other random shakes. Of their 55 forms, 51 kept their energy within 0.05 eV. The other four differed by 0.3 to 0.5 eV (20 to 35% of r²SCAN's mean gap), two each way, so a search can miss a lower form. In cells four times as large, relaxed again in r²SCAN at the lower cutoff and with no new search, 55 formation energies moved by 0.13 eV, and 39 levels by 0.12 (root mean squares; both about 9% of that gap). Those of charged added O, of two holes and of two trapped electrons moved by up to 0.5. At the same structures, 16 r²SCAN levels differed in VASP by 0.04 eV, and 47 formation energies by 0.08 (root mean squares; 3 and 6% of that gap). From each method's conduction edge, 27 two-electron levels of added O, and of N, F or Cl in an O's place, lay on average 0.60 eV higher in r²SCAN than in the RPA with G₀W₀'s edge, and 0.42 higher in HSE06 (20 and 14% of G₀W₀'s gap). DD-PBE0's and HISS's differed from the RPA's by 2 and 4% of it (root mean squares). No energy or level of this defect in an amorphous film was compared with a measurement, so those and their trends with composition are unchecked. In crystals, the enthalpies of making Zn₃N₂, GaN and InN from their metals' oxides and N₂, with O₂ given off, were compared with measured ones, at 298 K and with r²SCAN's harmonic modes. HSE06's were 8% too low (0.39 eV for each N; a root mean square), which misses our bar of 0.2 eV, DD-PBE0's 8%, r²SCAN's 6% and HISS's 3%. HSE06's changes between metals were off by 22% of the measured changes, within our bar of 50%. In crystalline ZnO, the (0/−1) level's depth under the conduction edge was compared with a measured optical threshold. HSE06's was 45% too shallow (0.95 eV), which misses our bar of 0.3 eV, r²SCAN's 72%, DD-PBE0's 30% and HISS's 27%, though a threshold can overstate a level's depth. There HSE06 puts most of the neutral form's hole on N, as is observed. The level's change between oxides is unchecked. HSE06's gap of amorphous InGaZnO₄ is 21% under measured ones, and DD-PBE0's and HISS's are 8 to 9% over."], "members": [{"member": "In:Ga:Zn = 0:1:0, cooled at 10 K/ps", "note": "Over 16 of 16 sites, with a standard error of about 0.06.", "r²SCAN": -1.34, "HSE06": -1.57, "DD-PBE0": -2.12, "HISS": -2.02, "HSE06, relaxed": -1.59}, {"member": "In:Ga:Zn = 0:5:1, cooled at 10 K/ps", "note": "Over 16 of 16 sites, with a standard error of about 0.07.", "r²SCAN": -1.32, "HSE06": -1.56, "DD-PBE0": -2.13, "HISS": -2.02, "HSE06, relaxed": -1.58}, {"member": "In:Ga:Zn = 0:2:1, cooled at 10 K/ps", "note": "Over 16 of 16 sites, with a standard error of about 0.06.", "r²SCAN": -1.19, "HSE06": -1.44, "DD-PBE0": -2.01, "HISS": -1.88, "HSE06, relaxed": -1.45}, {"member": "In:Ga:Zn = 0:1:1, cooled at 10 K/ps", "note": "Over 16 of 16 sites, with a standard error of about 0.08.", "r²SCAN": -1.16, "HSE06": -1.41, "DD-PBE0": -1.96, "HISS": -1.84, "HSE06, relaxed": -1.42}, {"member": "In:Ga:Zn = 0:1:2, cooled at 30 K/ps", "note": "Over 14 of 14 sites, with a standard error of about 0.07.", "r²SCAN": -1.01, "HSE06": -1.26, "DD-PBE0": -1.77, "HISS": -1.65, "HSE06, relaxed": -1.27}, {"member": "In:Ga:Zn = 0:1:5, cooled at 30 K/ps", "note": "Over 14 of 14 sites, with a standard error of about 0.10.", "r²SCAN": -0.84, "HSE06": -1.09, "DD-PBE0": -1.55, "HISS": -1.48, "HSE06, relaxed": -1.1}], "agreement": {"margin": 0.13, "all methods": {"on_each_member's_sign": {"agree": 6, "disagree": 0}, "on_each_pair's_order": {"agree": 11, "disagree": 0, "too_close_to_tell": 4}}, "HSE06 against r²SCAN": {"on_each_member's_sign": {"agree": 6, "disagree": 0}, "on_each_pair's_order": {"agree": 11, "disagree": 0, "too_close_to_tell": 4}, "mean_difference": -0.245, "mean_absolute_difference_as_percent_of_the_mean_size": 21.4, "mean_absolute_difference_in_changes_between_members_as_percent_of_their_mean_size": 3.8}, "DD-PBE0 against r²SCAN": {"on_each_member's_sign": {"agree": 6, "disagree": 0}, "on_each_pair's_order": {"agree": 11, "disagree": 0, "too_close_to_tell": 4}, "mean_difference": -0.78, "mean_absolute_difference_as_percent_of_the_mean_size": 68.2, "mean_absolute_difference_in_changes_between_members_as_percent_of_their_mean_size": 20.8}, "HISS against r²SCAN": {"on_each_member's_sign": {"agree": 6, "disagree": 0}, "on_each_pair's_order": {"agree": 12, "disagree": 0, "too_close_to_tell": 3}, "mean_difference": -0.672, "mean_absolute_difference_as_percent_of_the_mean_size": 58.7, "mean_absolute_difference_in_changes_between_members_as_percent_of_their_mean_size": 13.0}, "HSE06, relaxed against r²SCAN": {"on_each_member's_sign": {"agree": 6, "disagree": 0}, "on_each_pair's_order": {"agree": 12, "disagree": 0, "too_close_to_tell": 3}, "mean_difference": -0.258, "mean_absolute_difference_as_percent_of_the_mean_size": 22.6, "mean_absolute_difference_in_changes_between_members_as_percent_of_their_mean_size": 1.4}}}, {"quantity": "the mean over sites of the level (+1/0) from the conduction edge, in eV", "methods_and_checks": ["Plane-wave PAW DFT in our DFT code, in periodic amorphous cells of about 72 metal atoms that a learned potential quenched and r²SCAN relaxed. r²SCAN found the structures, and the hybrids are single points there. DD-PBE0 has 1/ε∞ of exact exchange, and HISS is a double range-separated hybrid. Each site is an O that was chosen at random, apart from its cell's others. \"HSE06, relaxed\" is no single point, but has each structure converged again in HSE06. At each charge DFT relaxed starting structures about the site. Where a first round of those gave a form of the wanted sort, with an even number of electrons, a learned potential proposed more. The lowest form of that sort was taken, which needn't be the lowest in the cell. Where hops were searched, it then settled, step by step, into any lower minimum that it reaches with its charge kept, either over less than 0.2 eV or, if that minimum is no hop away, by a way no higher than its lowest hop. The film wasn't annealed about it. At −1 it's the ion N³⁻ at the chosen O's site, or within 2.5 Å of it. At 0 that N has one hole, and at +1 it's bonded to a neighbouring O, wherever the two then lie. A lone N with two holes, or one that is bonded to several O, wasn't searched. A single hole counts as trapped if two atoms have at least 0.45 of its spin in r²SCAN, by Hirshfeld's moments. r²SCAN tends to spread a hole, and to distort the film too little about it. It may find none where a hybrid would, and the hybrids' single points may bind one too weakly. That, or a missed form, would make the correlation energy U too low. A formation energy has the Fermi level at the same method's conduction edge, counts N from ½N₂ and O from ½O₂ at rest, and has Kumagai and Oba's correction for a charge's images. A level (q/q′) is the Fermi level at which those charges' lowest forms tie. Unless they say otherwise, levels are counted from the same method's conduction edge in the perfect cell, with its atoms at rest, so a positive one is in the band. The valence edge is that cell's highest filled level, and a level under it means that the holes would rather be in the band. Two charges' forms may lie at different places, and what is calculated from both then includes the energy of that move. A site that has no such form, as one that traps nothing, has no value. Two sites that lead to one form count once. The methods share their sites, so they can agree on a difference that is only the sites' scatter. At 30 sites of ten such defects in three compositions, r²SCAN's search was repeated with up to twice the starts and other random shakes. Of their 55 forms, 51 kept their energy within 0.05 eV. The other four differed by 0.3 to 0.5 eV (20 to 35% of r²SCAN's mean gap), two each way, so a search can miss a lower form. In cells four times as large, relaxed again in r²SCAN at the lower cutoff and with no new search, 55 formation energies moved by 0.13 eV, and 39 levels by 0.12 (root mean squares; both about 9% of that gap). Those of charged added O, of two holes and of two trapped electrons moved by up to 0.5. At the same structures, 16 r²SCAN levels differed in VASP by 0.04 eV, and 47 formation energies by 0.08 (root mean squares; 3 and 6% of that gap). From each method's conduction edge, 27 two-electron levels of added O, and of N, F or Cl in an O's place, lay on average 0.60 eV higher in r²SCAN than in the RPA with G₀W₀'s edge, and 0.42 higher in HSE06 (20 and 14% of G₀W₀'s gap). DD-PBE0's and HISS's differed from the RPA's by 2 and 4% of it (root mean squares). No energy or level of this defect in an amorphous film was compared with a measurement, so those and their trends with composition are unchecked. In crystals, the enthalpies of making Zn₃N₂, GaN and InN from their metals' oxides and N₂, with O₂ given off, were compared with measured ones, at 298 K and with r²SCAN's harmonic modes. HSE06's were 8% too low (0.39 eV for each N; a root mean square), which misses our bar of 0.2 eV, DD-PBE0's 8%, r²SCAN's 6% and HISS's 3%. HSE06's changes between metals were off by 22% of the measured changes, within our bar of 50%. In crystalline ZnO, the (0/−1) level's depth under the conduction edge was compared with a measured optical threshold. HSE06's was 45% too shallow (0.95 eV), which misses our bar of 0.3 eV, r²SCAN's 72%, DD-PBE0's 30% and HISS's 27%, though a threshold can overstate a level's depth. There HSE06 puts most of the neutral form's hole on N, as is observed. The level's change between oxides is unchecked. HSE06's gap of amorphous InGaZnO₄ is 21% under measured ones, and DD-PBE0's and HISS's are 8 to 9% over."], "members": [{"member": "In:Ga:Zn = 0:1:0, cooled at 10 K/ps", "note": "Over 16 of 16 sites, with a standard error of about 0.13.", "r²SCAN": -1.5, "HSE06": -1.6, "DD-PBE0": -2.2, "HISS": -2.18, "HSE06, relaxed": -1.62}, {"member": "In:Ga:Zn = 0:5:1, cooled at 10 K/ps", "note": "Over 16 of 16 sites, with a standard error of about 0.12.", "r²SCAN": -1.46, "HSE06": -1.57, "DD-PBE0": -2.2, "HISS": -2.19, "HSE06, relaxed": -1.59}, {"member": "In:Ga:Zn = 0:2:1, cooled at 10 K/ps", "note": "Over 16 of 16 sites, with a standard error of about 0.07.", "r²SCAN": -1.37, "HSE06": -1.48, "DD-PBE0": -2.11, "HISS": -2.07, "HSE06, relaxed": -1.5}, {"member": "In:Ga:Zn = 0:1:1, cooled at 10 K/ps", "note": "Over 16 of 16 sites, with a standard error of about 0.11.", "r²SCAN": -1.48, "HSE06": -1.59, "DD-PBE0": -2.18, "HISS": -2.16, "HSE06, relaxed": -1.6}, {"member": "In:Ga:Zn = 0:1:2, cooled at 30 K/ps", "note": "Over 14 of 14 sites, with a standard error of about 0.11.", "r²SCAN": -1.3, "HSE06": -1.38, "DD-PBE0": -1.92, "HISS": -1.89, "HSE06, relaxed": -1.4}, {"member": "In:Ga:Zn = 0:1:5, cooled at 30 K/ps", "note": "Over 14 of 14 sites, with a standard error of about 0.15.", "r²SCAN": -1.13, "HSE06": -1.23, "DD-PBE0": -1.72, "HISS": -1.78, "HSE06, relaxed": -1.23}], "agreement": {"margin": 0.21, "all methods": {"on_each_member's_sign": {"agree": 6, "disagree": 0}, "on_each_pair's_order": {"agree": 4, "disagree": 0, "too_close_to_tell": 11}}, "HSE06 against r²SCAN": {"on_each_member's_sign": {"agree": 6, "disagree": 0}, "on_each_pair's_order": {"agree": 4, "disagree": 0, "too_close_to_tell": 11}, "mean_difference": -0.102, "mean_absolute_difference_as_percent_of_the_mean_size": 7.4, "mean_absolute_difference_in_changes_between_members_as_percent_of_their_mean_size": null}, "DD-PBE0 against r²SCAN": {"on_each_member's_sign": {"agree": 6, "disagree": 0}, "on_each_pair's_order": {"agree": 4, "disagree": 0, "too_close_to_tell": 11}, "mean_difference": -0.682, "mean_absolute_difference_as_percent_of_the_mean_size": 49.6, "mean_absolute_difference_in_changes_between_members_as_percent_of_their_mean_size": null}, "HISS against r²SCAN": {"on_each_member's_sign": {"agree": 6, "disagree": 0}, "on_each_pair's_order": {"agree": 4, "disagree": 0, "too_close_to_tell": 11}, "mean_difference": -0.672, "mean_absolute_difference_as_percent_of_the_mean_size": 48.9, "mean_absolute_difference_in_changes_between_members_as_percent_of_their_mean_size": null}, "HSE06, relaxed against r²SCAN": {"on_each_member's_sign": {"agree": 6, "disagree": 0}, "on_each_pair's_order": {"agree": 4, "disagree": 0, "too_close_to_tell": 11}, "mean_difference": -0.117, "mean_absolute_difference_as_percent_of_the_mean_size": 8.5, "mean_absolute_difference_in_changes_between_members_as_percent_of_their_mean_size": null}}}, {"quantity": "the mean over sites of the level (0/−1) from the conduction edge, in eV", "methods_and_checks": ["Plane-wave PAW DFT in our DFT code, in periodic amorphous cells of about 72 metal atoms that a learned potential quenched and r²SCAN relaxed. r²SCAN found the structures, and the hybrids are single points there. DD-PBE0 has 1/ε∞ of exact exchange, and HISS is a double range-separated hybrid. Each site is an O that was chosen at random, apart from its cell's others. \"HSE06, relaxed\" is no single point, but has each structure converged again in HSE06. At each charge DFT relaxed starting structures about the site. Where a first round of those gave a form of the wanted sort, with an even number of electrons, a learned potential proposed more. The lowest form of that sort was taken, which needn't be the lowest in the cell. Where hops were searched, it then settled, step by step, into any lower minimum that it reaches with its charge kept, either over less than 0.2 eV or, if that minimum is no hop away, by a way no higher than its lowest hop. The film wasn't annealed about it. At −1 it's the ion N³⁻ at the chosen O's site, or within 2.5 Å of it. At 0 that N has one hole, and at +1 it's bonded to a neighbouring O, wherever the two then lie. A lone N with two holes, or one that is bonded to several O, wasn't searched. A single hole counts as trapped if two atoms have at least 0.45 of its spin in r²SCAN, by Hirshfeld's moments. r²SCAN tends to spread a hole, and to distort the film too little about it. It may find none where a hybrid would, and the hybrids' single points may bind one too weakly. That, or a missed form, would make the correlation energy U too low. A formation energy has the Fermi level at the same method's conduction edge, counts N from ½N₂ and O from ½O₂ at rest, and has Kumagai and Oba's correction for a charge's images. A level (q/q′) is the Fermi level at which those charges' lowest forms tie. Unless they say otherwise, levels are counted from the same method's conduction edge in the perfect cell, with its atoms at rest, so a positive one is in the band. The valence edge is that cell's highest filled level, and a level under it means that the holes would rather be in the band. Two charges' forms may lie at different places, and what is calculated from both then includes the energy of that move. A site that has no such form, as one that traps nothing, has no value. Two sites that lead to one form count once. The methods share their sites, so they can agree on a difference that is only the sites' scatter. At 30 sites of ten such defects in three compositions, r²SCAN's search was repeated with up to twice the starts and other random shakes. Of their 55 forms, 51 kept their energy within 0.05 eV. The other four differed by 0.3 to 0.5 eV (20 to 35% of r²SCAN's mean gap), two each way, so a search can miss a lower form. In cells four times as large, relaxed again in r²SCAN at the lower cutoff and with no new search, 55 formation energies moved by 0.13 eV, and 39 levels by 0.12 (root mean squares; both about 9% of that gap). Those of charged added O, of two holes and of two trapped electrons moved by up to 0.5. At the same structures, 16 r²SCAN levels differed in VASP by 0.04 eV, and 47 formation energies by 0.08 (root mean squares; 3 and 6% of that gap). From each method's conduction edge, 27 two-electron levels of added O, and of N, F or Cl in an O's place, lay on average 0.60 eV higher in r²SCAN than in the RPA with G₀W₀'s edge, and 0.42 higher in HSE06 (20 and 14% of G₀W₀'s gap). DD-PBE0's and HISS's differed from the RPA's by 2 and 4% of it (root mean squares). No energy or level of this defect in an amorphous film was compared with a measurement, so those and their trends with composition are unchecked. In crystals, the enthalpies of making Zn₃N₂, GaN and InN from their metals' oxides and N₂, with O₂ given off, were compared with measured ones, at 298 K and with r²SCAN's harmonic modes. HSE06's were 8% too low (0.39 eV for each N; a root mean square), which misses our bar of 0.2 eV, DD-PBE0's 8%, r²SCAN's 6% and HISS's 3%. HSE06's changes between metals were off by 22% of the measured changes, within our bar of 50%. In crystalline ZnO, the (0/−1) level's depth under the conduction edge was compared with a measured optical threshold. HSE06's was 45% too shallow (0.95 eV), which misses our bar of 0.3 eV, r²SCAN's 72%, DD-PBE0's 30% and HISS's 27%, though a threshold can overstate a level's depth. There HSE06 puts most of the neutral form's hole on N, as is observed. The level's change between oxides is unchecked. HSE06's gap of amorphous InGaZnO₄ is 21% under measured ones, and DD-PBE0's and HISS's are 8 to 9% over."], "members": [{"member": "In:Ga:Zn = 0:1:0, cooled at 10 K/ps", "note": "Over 16 of 16 sites, with a standard error of about 0.05.", "r²SCAN": -1.18, "HSE06": -1.54, "DD-PBE0": -2.05, "HISS": -1.86, "HSE06, relaxed": -1.56}, {"member": "In:Ga:Zn = 0:5:1, cooled at 10 K/ps", "note": "Over 16 of 16 sites, with a standard error of about 0.06.", "r²SCAN": -1.17, "HSE06": -1.55, "DD-PBE0": -2.06, "HISS": -1.86, "HSE06, relaxed": -1.57}, {"member": "In:Ga:Zn = 0:2:1, cooled at 10 K/ps", "note": "Over 16 of 16 sites, with a standard error of about 0.10.", "r²SCAN": -1.0, "HSE06": -1.39, "DD-PBE0": -1.92, "HISS": -1.69, "HSE06, relaxed": -1.41}, {"member": "In:Ga:Zn = 0:1:1, cooled at 10 K/ps", "note": "Over 16 of 16 sites, with a standard error of about 0.07.", "r²SCAN": -0.84, "HSE06": -1.24, "DD-PBE0": -1.74, "HISS": -1.53, "HSE06, relaxed": -1.25}, {"member": "In:Ga:Zn = 0:1:2, cooled at 30 K/ps", "note": "Over 14 of 14 sites, with a standard error of about 0.09.", "r²SCAN": -0.72, "HSE06": -1.13, "DD-PBE0": -1.62, "HISS": -1.41, "HSE06, relaxed": -1.14}, {"member": "In:Ga:Zn = 0:1:5, cooled at 30 K/ps", "note": "Over 14 of 14 sites, with a standard error of about 0.09.", "r²SCAN": -0.55, "HSE06": -0.95, "DD-PBE0": -1.37, "HISS": -1.18, "HSE06, relaxed": -0.96}], "agreement": {"margin": 0.14, "all methods": {"on_each_member's_sign": {"agree": 6, "disagree": 0}, "on_each_pair's_order": {"agree": 11, "disagree": 0, "too_close_to_tell": 4}}, "HSE06 against r²SCAN": {"on_each_member's_sign": {"agree": 6, "disagree": 0}, "on_each_pair's_order": {"agree": 13, "disagree": 0, "too_close_to_tell": 2}, "mean_difference": -0.39, "mean_absolute_difference_as_percent_of_the_mean_size": 42.9, "mean_absolute_difference_in_changes_between_members_as_percent_of_their_mean_size": 6.9}, "DD-PBE0 against r²SCAN": {"on_each_member's_sign": {"agree": 6, "disagree": 0}, "on_each_pair's_order": {"agree": 11, "disagree": 0, "too_close_to_tell": 4}, "mean_difference": -0.883, "mean_absolute_difference_as_percent_of_the_mean_size": 97.1, "mean_absolute_difference_in_changes_between_members_as_percent_of_their_mean_size": 12.9}, "HISS against r²SCAN": {"on_each_member's_sign": {"agree": 6, "disagree": 0}, "on_each_pair's_order": {"agree": 13, "disagree": 0, "too_close_to_tell": 2}, "mean_difference": -0.678, "mean_absolute_difference_as_percent_of_the_mean_size": 74.5, "mean_absolute_difference_in_changes_between_members_as_percent_of_their_mean_size": 7.1}, "HSE06, relaxed against r²SCAN": {"on_each_member's_sign": {"agree": 6, "disagree": 0}, "on_each_pair's_order": {"agree": 13, "disagree": 0, "too_close_to_tell": 2}, "mean_difference": -0.405, "mean_absolute_difference_as_percent_of_the_mean_size": 44.5, "mean_absolute_difference_in_changes_between_members_as_percent_of_their_mean_size": 4.9}}}, {"quantity": "the mean over sites of the level (+1/−1) over the valence edge, in eV", "methods_and_checks": ["Plane-wave PAW DFT in our DFT code, in periodic amorphous cells of about 72 metal atoms that a learned potential quenched and r²SCAN relaxed. r²SCAN found the structures, and the hybrids are single points there. DD-PBE0 has 1/ε∞ of exact exchange, and HISS is a double range-separated hybrid. Each site is an O that was chosen at random, apart from its cell's others. \"HSE06, relaxed\" is no single point, but has each structure converged again in HSE06. At each charge DFT relaxed starting structures about the site. Where a first round of those gave a form of the wanted sort, with an even number of electrons, a learned potential proposed more. The lowest form of that sort was taken, which needn't be the lowest in the cell. Where hops were searched, it then settled, step by step, into any lower minimum that it reaches with its charge kept, either over less than 0.2 eV or, if that minimum is no hop away, by a way no higher than its lowest hop. The film wasn't annealed about it. At −1 it's the ion N³⁻ at the chosen O's site, or within 2.5 Å of it. At 0 that N has one hole, and at +1 it's bonded to a neighbouring O, wherever the two then lie. A lone N with two holes, or one that is bonded to several O, wasn't searched. A single hole counts as trapped if two atoms have at least 0.45 of its spin in r²SCAN, by Hirshfeld's moments. r²SCAN tends to spread a hole, and to distort the film too little about it. It may find none where a hybrid would, and the hybrids' single points may bind one too weakly. That, or a missed form, would make the correlation energy U too low. A formation energy has the Fermi level at the same method's conduction edge, counts N from ½N₂ and O from ½O₂ at rest, and has Kumagai and Oba's correction for a charge's images. A level (q/q′) is the Fermi level at which those charges' lowest forms tie. Unless they say otherwise, levels are counted from the same method's conduction edge in the perfect cell, with its atoms at rest, so a positive one is in the band. The valence edge is that cell's highest filled level, and a level under it means that the holes would rather be in the band. Two charges' forms may lie at different places, and what is calculated from both then includes the energy of that move. A site that has no such form, as one that traps nothing, has no value. Two sites that lead to one form count once. The methods share their sites, so they can agree on a difference that is only the sites' scatter. At 30 sites of ten such defects in three compositions, r²SCAN's search was repeated with up to twice the starts and other random shakes. Of their 55 forms, 51 kept their energy within 0.05 eV. The other four differed by 0.3 to 0.5 eV (20 to 35% of r²SCAN's mean gap), two each way, so a search can miss a lower form. In cells four times as large, relaxed again in r²SCAN at the lower cutoff and with no new search, 55 formation energies moved by 0.13 eV, and 39 levels by 0.12 (root mean squares; both about 9% of that gap). Those of charged added O, of two holes and of two trapped electrons moved by up to 0.5. At the same structures, 16 r²SCAN levels differed in VASP by 0.04 eV, and 47 formation energies by 0.08 (root mean squares; 3 and 6% of that gap). From each method's conduction edge, 27 two-electron levels of added O, and of N, F or Cl in an O's place, lay on average 0.60 eV higher in r²SCAN than in the RPA with G₀W₀'s edge, and 0.42 higher in HSE06 (20 and 14% of G₀W₀'s gap). DD-PBE0's and HISS's differed from the RPA's by 2 and 4% of it (root mean squares). No energy or level of this defect in an amorphous film was compared with a measurement, so those and their trends with composition are unchecked. In crystals, the enthalpies of making Zn₃N₂, GaN and InN from their metals' oxides and N₂, with O₂ given off, were compared with measured ones, at 298 K and with r²SCAN's harmonic modes. HSE06's were 8% too low (0.39 eV for each N; a root mean square), which misses our bar of 0.2 eV, DD-PBE0's 8%, r²SCAN's 6% and HISS's 3%. HSE06's changes between metals were off by 22% of the measured changes, within our bar of 50%. In crystalline ZnO, the (0/−1) level's depth under the conduction edge was compared with a measured optical threshold. HSE06's was 45% too shallow (0.95 eV), which misses our bar of 0.3 eV, r²SCAN's 72%, DD-PBE0's 30% and HISS's 27%, though a threshold can overstate a level's depth. There HSE06 puts most of the neutral form's hole on N, as is observed. The level's change between oxides is unchecked. HSE06's gap of amorphous InGaZnO₄ is 21% under measured ones, and DD-PBE0's and HISS's are 8 to 9% over."], "members": [{"member": "In:Ga:Zn = 0:1:0, cooled at 10 K/ps", "note": "Over 16 of 16 sites, with a standard error of about 0.07.", "r²SCAN": 1.05, "HSE06": 1.98, "DD-PBE0": 2.73, "HISS": 2.59, "HSE06, relaxed": 1.99}, {"member": "In:Ga:Zn = 0:5:1, cooled at 10 K/ps", "note": "Over 16 of 16 sites, with a standard error of about 0.07.", "r²SCAN": 0.9, "HSE06": 1.87, "DD-PBE0": 2.61, "HISS": 2.38, "HSE06, relaxed": 1.88}, {"member": "In:Ga:Zn = 0:2:1, cooled at 10 K/ps", "note": "Over 16 of 16 sites, with a standard error of about 0.07.", "r²SCAN": 0.68, "HSE06": 1.65, "DD-PBE0": 2.42, "HISS": 2.15, "HSE06, relaxed": 1.66}, {"member": "In:Ga:Zn = 0:1:1, cooled at 10 K/ps", "note": "Over 16 of 16 sites, with a standard error of about 0.07.", "r²SCAN": 0.55, "HSE06": 1.52, "DD-PBE0": 2.25, "HISS": 2.02, "HSE06, relaxed": 1.54}, {"member": "In:Ga:Zn = 0:1:2, cooled at 30 K/ps", "note": "Over 14 of 14 sites, with a standard error of about 0.08.", "r²SCAN": 0.54, "HSE06": 1.51, "DD-PBE0": 2.21, "HISS": 2.02, "HSE06, relaxed": 1.52}, {"member": "In:Ga:Zn = 0:1:5, cooled at 30 K/ps", "note": "Over 14 of 14 sites, with a standard error of about 0.10.", "r²SCAN": 0.49, "HSE06": 1.44, "DD-PBE0": 2.05, "HISS": 1.94, "HSE06, relaxed": 1.46}], "agreement": {"margin": 0.14, "all methods": {"on_each_member's_sign": {"agree": 6, "disagree": 0}, "on_each_pair's_order": {"agree": 9, "disagree": 0, "too_close_to_tell": 6}}, "HSE06 against r²SCAN": {"on_each_member's_sign": {"agree": 6, "disagree": 0}, "on_each_pair's_order": {"agree": 9, "disagree": 0, "too_close_to_tell": 6}, "mean_difference": 0.96, "mean_absolute_difference_as_percent_of_the_mean_size": 136.8, "mean_absolute_difference_in_changes_between_members_as_percent_of_their_mean_size": 6.5}, "DD-PBE0 against r²SCAN": {"on_each_member's_sign": {"agree": 6, "disagree": 0}, "on_each_pair's_order": {"agree": 9, "disagree": 0, "too_close_to_tell": 6}, "mean_difference": 1.68, "mean_absolute_difference_as_percent_of_the_mean_size": 239.0, "mean_absolute_difference_in_changes_between_members_as_percent_of_their_mean_size": 25.9}, "HISS against r²SCAN": {"on_each_member's_sign": {"agree": 6, "disagree": 0}, "on_each_pair's_order": {"agree": 10, "disagree": 0, "too_close_to_tell": 5}, "mean_difference": 1.48, "mean_absolute_difference_as_percent_of_the_mean_size": 211.2, "mean_absolute_difference_in_changes_between_members_as_percent_of_their_mean_size": 12.2}, "HSE06, relaxed against r²SCAN": {"on_each_member's_sign": {"agree": 6, "disagree": 0}, "on_each_pair's_order": {"agree": 9, "disagree": 0, "too_close_to_tell": 6}, "mean_difference": 0.973, "mean_absolute_difference_as_percent_of_the_mean_size": 138.7, "mean_absolute_difference_in_changes_between_members_as_percent_of_their_mean_size": 7.0}}}, {"quantity": "the mean over sites of the level (+1/0) over the valence edge, in eV", "methods_and_checks": ["Plane-wave PAW DFT in our DFT code, in periodic amorphous cells of about 72 metal atoms that a learned potential quenched and r²SCAN relaxed. r²SCAN found the structures, and the hybrids are single points there. DD-PBE0 has 1/ε∞ of exact exchange, and HISS is a double range-separated hybrid. Each site is an O that was chosen at random, apart from its cell's others. \"HSE06, relaxed\" is no single point, but has each structure converged again in HSE06. At each charge DFT relaxed starting structures about the site. Where a first round of those gave a form of the wanted sort, with an even number of electrons, a learned potential proposed more. The lowest form of that sort was taken, which needn't be the lowest in the cell. Where hops were searched, it then settled, step by step, into any lower minimum that it reaches with its charge kept, either over less than 0.2 eV or, if that minimum is no hop away, by a way no higher than its lowest hop. The film wasn't annealed about it. At −1 it's the ion N³⁻ at the chosen O's site, or within 2.5 Å of it. At 0 that N has one hole, and at +1 it's bonded to a neighbouring O, wherever the two then lie. A lone N with two holes, or one that is bonded to several O, wasn't searched. A single hole counts as trapped if two atoms have at least 0.45 of its spin in r²SCAN, by Hirshfeld's moments. r²SCAN tends to spread a hole, and to distort the film too little about it. It may find none where a hybrid would, and the hybrids' single points may bind one too weakly. That, or a missed form, would make the correlation energy U too low. A formation energy has the Fermi level at the same method's conduction edge, counts N from ½N₂ and O from ½O₂ at rest, and has Kumagai and Oba's correction for a charge's images. A level (q/q′) is the Fermi level at which those charges' lowest forms tie. Unless they say otherwise, levels are counted from the same method's conduction edge in the perfect cell, with its atoms at rest, so a positive one is in the band. The valence edge is that cell's highest filled level, and a level under it means that the holes would rather be in the band. Two charges' forms may lie at different places, and what is calculated from both then includes the energy of that move. A site that has no such form, as one that traps nothing, has no value. Two sites that lead to one form count once. The methods share their sites, so they can agree on a difference that is only the sites' scatter. At 30 sites of ten such defects in three compositions, r²SCAN's search was repeated with up to twice the starts and other random shakes. Of their 55 forms, 51 kept their energy within 0.05 eV. The other four differed by 0.3 to 0.5 eV (20 to 35% of r²SCAN's mean gap), two each way, so a search can miss a lower form. In cells four times as large, relaxed again in r²SCAN at the lower cutoff and with no new search, 55 formation energies moved by 0.13 eV, and 39 levels by 0.12 (root mean squares; both about 9% of that gap). Those of charged added O, of two holes and of two trapped electrons moved by up to 0.5. At the same structures, 16 r²SCAN levels differed in VASP by 0.04 eV, and 47 formation energies by 0.08 (root mean squares; 3 and 6% of that gap). From each method's conduction edge, 27 two-electron levels of added O, and of N, F or Cl in an O's place, lay on average 0.60 eV higher in r²SCAN than in the RPA with G₀W₀'s edge, and 0.42 higher in HSE06 (20 and 14% of G₀W₀'s gap). DD-PBE0's and HISS's differed from the RPA's by 2 and 4% of it (root mean squares). No energy or level of this defect in an amorphous film was compared with a measurement, so those and their trends with composition are unchecked. In crystals, the enthalpies of making Zn₃N₂, GaN and InN from their metals' oxides and N₂, with O₂ given off, were compared with measured ones, at 298 K and with r²SCAN's harmonic modes. HSE06's were 8% too low (0.39 eV for each N; a root mean square), which misses our bar of 0.2 eV, DD-PBE0's 8%, r²SCAN's 6% and HISS's 3%. HSE06's changes between metals were off by 22% of the measured changes, within our bar of 50%. In crystalline ZnO, the (0/−1) level's depth under the conduction edge was compared with a measured optical threshold. HSE06's was 45% too shallow (0.95 eV), which misses our bar of 0.3 eV, r²SCAN's 72%, DD-PBE0's 30% and HISS's 27%, though a threshold can overstate a level's depth. There HSE06 puts most of the neutral form's hole on N, as is observed. The level's change between oxides is unchecked. HSE06's gap of amorphous InGaZnO₄ is 21% under measured ones, and DD-PBE0's and HISS's are 8 to 9% over."], "members": [{"member": "In:Ga:Zn = 0:1:0, cooled at 10 K/ps", "note": "Over 16 of 16 sites, with a standard error of about 0.13.", "r²SCAN": 0.89, "HSE06": 1.95, "DD-PBE0": 2.65, "HISS": 2.42, "HSE06, relaxed": 1.96}, {"member": "In:Ga:Zn = 0:5:1, cooled at 10 K/ps", "note": "Over 16 of 16 sites, with a standard error of about 0.12.", "r²SCAN": 0.76, "HSE06": 1.85, "DD-PBE0": 2.54, "HISS": 2.21, "HSE06, relaxed": 1.87}, {"member": "In:Ga:Zn = 0:2:1, cooled at 10 K/ps", "note": "Over 16 of 16 sites, with a standard error of about 0.07.", "r²SCAN": 0.49, "HSE06": 1.6, "DD-PBE0": 2.32, "HISS": 1.96, "HSE06, relaxed": 1.62}, {"member": "In:Ga:Zn = 0:1:1, cooled at 10 K/ps", "note": "Over 16 of 16 sites, with a standard error of about 0.09.", "r²SCAN": 0.23, "HSE06": 1.35, "DD-PBE0": 2.03, "HISS": 1.7, "HSE06, relaxed": 1.37}, {"member": "In:Ga:Zn = 0:1:2, cooled at 30 K/ps", "note": "Over 14 of 14 sites, with a standard error of about 0.11.", "r²SCAN": 0.25, "HSE06": 1.38, "DD-PBE0": 2.06, "HISS": 1.78, "HSE06, relaxed": 1.4}, {"member": "In:Ga:Zn = 0:1:5, cooled at 30 K/ps", "note": "Over 14 of 14 sites, with a standard error of about 0.15.", "r²SCAN": 0.2, "HSE06": 1.3, "DD-PBE0": 1.88, "HISS": 1.64, "HSE06, relaxed": 1.32}], "agreement": {"margin": 0.21, "all methods": {"on_each_member's_sign": {"agree": 5, "disagree": 0, "too_close_to_tell": 1}, "on_each_pair's_order": {"agree": 10, "disagree": 0, "too_close_to_tell": 5}}, "HSE06 against r²SCAN": {"on_each_member's_sign": {"agree": 5, "disagree": 0, "too_close_to_tell": 1}, "on_each_pair's_order": {"agree": 11, "disagree": 0, "too_close_to_tell": 4}, "mean_difference": 1.1, "mean_absolute_difference_as_percent_of_the_mean_size": 234.4, "mean_absolute_difference_in_changes_between_members_as_percent_of_their_mean_size": 8.5}, "DD-PBE0 against r²SCAN": {"on_each_member's_sign": {"agree": 5, "disagree": 0, "too_close_to_tell": 1}, "on_each_pair's_order": {"agree": 11, "disagree": 0, "too_close_to_tell": 4}, "mean_difference": 1.78, "mean_absolute_difference_as_percent_of_the_mean_size": 378.0, "mean_absolute_difference_in_changes_between_members_as_percent_of_their_mean_size": 17.4}, "HISS against r²SCAN": {"on_each_member's_sign": {"agree": 5, "disagree": 0, "too_close_to_tell": 1}, "on_each_pair's_order": {"agree": 10, "disagree": 0, "too_close_to_tell": 5}, "mean_difference": 1.48, "mean_absolute_difference_as_percent_of_the_mean_size": 315.2, "mean_absolute_difference_in_changes_between_members_as_percent_of_their_mean_size": 13.1}, "HSE06, relaxed against r²SCAN": {"on_each_member's_sign": {"agree": 5, "disagree": 0, "too_close_to_tell": 1}, "on_each_pair's_order": {"agree": 11, "disagree": 0, "too_close_to_tell": 4}, "mean_difference": 1.12, "mean_absolute_difference_as_percent_of_the_mean_size": 238.3, "mean_absolute_difference_in_changes_between_members_as_percent_of_their_mean_size": 9.5}}}, {"quantity": "the mean over sites of the level (0/−1) over the valence edge, in eV", "methods_and_checks": ["Plane-wave PAW DFT in our DFT code, in periodic amorphous cells of about 72 metal atoms that a learned potential quenched and r²SCAN relaxed. r²SCAN found the structures, and the hybrids are single points there. DD-PBE0 has 1/ε∞ of exact exchange, and HISS is a double range-separated hybrid. Each site is an O that was chosen at random, apart from its cell's others. \"HSE06, relaxed\" is no single point, but has each structure converged again in HSE06. At each charge DFT relaxed starting structures about the site. Where a first round of those gave a form of the wanted sort, with an even number of electrons, a learned potential proposed more. The lowest form of that sort was taken, which needn't be the lowest in the cell. Where hops were searched, it then settled, step by step, into any lower minimum that it reaches with its charge kept, either over less than 0.2 eV or, if that minimum is no hop away, by a way no higher than its lowest hop. The film wasn't annealed about it. At −1 it's the ion N³⁻ at the chosen O's site, or within 2.5 Å of it. At 0 that N has one hole, and at +1 it's bonded to a neighbouring O, wherever the two then lie. A lone N with two holes, or one that is bonded to several O, wasn't searched. A single hole counts as trapped if two atoms have at least 0.45 of its spin in r²SCAN, by Hirshfeld's moments. r²SCAN tends to spread a hole, and to distort the film too little about it. It may find none where a hybrid would, and the hybrids' single points may bind one too weakly. That, or a missed form, would make the correlation energy U too low. A formation energy has the Fermi level at the same method's conduction edge, counts N from ½N₂ and O from ½O₂ at rest, and has Kumagai and Oba's correction for a charge's images. A level (q/q′) is the Fermi level at which those charges' lowest forms tie. Unless they say otherwise, levels are counted from the same method's conduction edge in the perfect cell, with its atoms at rest, so a positive one is in the band. The valence edge is that cell's highest filled level, and a level under it means that the holes would rather be in the band. Two charges' forms may lie at different places, and what is calculated from both then includes the energy of that move. A site that has no such form, as one that traps nothing, has no value. Two sites that lead to one form count once. The methods share their sites, so they can agree on a difference that is only the sites' scatter. At 30 sites of ten such defects in three compositions, r²SCAN's search was repeated with up to twice the starts and other random shakes. Of their 55 forms, 51 kept their energy within 0.05 eV. The other four differed by 0.3 to 0.5 eV (20 to 35% of r²SCAN's mean gap), two each way, so a search can miss a lower form. In cells four times as large, relaxed again in r²SCAN at the lower cutoff and with no new search, 55 formation energies moved by 0.13 eV, and 39 levels by 0.12 (root mean squares; both about 9% of that gap). Those of charged added O, of two holes and of two trapped electrons moved by up to 0.5. At the same structures, 16 r²SCAN levels differed in VASP by 0.04 eV, and 47 formation energies by 0.08 (root mean squares; 3 and 6% of that gap). From each method's conduction edge, 27 two-electron levels of added O, and of N, F or Cl in an O's place, lay on average 0.60 eV higher in r²SCAN than in the RPA with G₀W₀'s edge, and 0.42 higher in HSE06 (20 and 14% of G₀W₀'s gap). DD-PBE0's and HISS's differed from the RPA's by 2 and 4% of it (root mean squares). No energy or level of this defect in an amorphous film was compared with a measurement, so those and their trends with composition are unchecked. In crystals, the enthalpies of making Zn₃N₂, GaN and InN from their metals' oxides and N₂, with O₂ given off, were compared with measured ones, at 298 K and with r²SCAN's harmonic modes. HSE06's were 8% too low (0.39 eV for each N; a root mean square), which misses our bar of 0.2 eV, DD-PBE0's 8%, r²SCAN's 6% and HISS's 3%. HSE06's changes between metals were off by 22% of the measured changes, within our bar of 50%. In crystalline ZnO, the (0/−1) level's depth under the conduction edge was compared with a measured optical threshold. HSE06's was 45% too shallow (0.95 eV), which misses our bar of 0.3 eV, r²SCAN's 72%, DD-PBE0's 30% and HISS's 27%, though a threshold can overstate a level's depth. There HSE06 puts most of the neutral form's hole on N, as is observed. The level's change between oxides is unchecked. HSE06's gap of amorphous InGaZnO₄ is 21% under measured ones, and DD-PBE0's and HISS's are 8 to 9% over."], "members": [{"member": "In:Ga:Zn = 0:1:0, cooled at 10 K/ps", "note": "Over 16 of 16 sites, with a standard error of about 0.06.", "r²SCAN": 1.22, "HSE06": 2.02, "DD-PBE0": 2.81, "HISS": 2.75, "HSE06, relaxed": 2.02}, {"member": "In:Ga:Zn = 0:5:1, cooled at 10 K/ps", "note": "Over 16 of 16 sites, with a standard error of about 0.07.", "r²SCAN": 1.05, "HSE06": 1.88, "DD-PBE0": 2.68, "HISS": 2.55, "HSE06, relaxed": 1.89}, {"member": "In:Ga:Zn = 0:2:1, cooled at 10 K/ps", "note": "Over 16 of 16 sites, with a standard error of about 0.12.", "r²SCAN": 0.86, "HSE06": 1.69, "DD-PBE0": 2.51, "HISS": 2.35, "HSE06, relaxed": 1.7}, {"member": "In:Ga:Zn = 0:1:1, cooled at 10 K/ps", "note": "Over 16 of 16 sites, with a standard error of about 0.08.", "r²SCAN": 0.87, "HSE06": 1.7, "DD-PBE0": 2.47, "HISS": 2.34, "HSE06, relaxed": 1.72}, {"member": "In:Ga:Zn = 0:1:2, cooled at 30 K/ps", "note": "Over 14 of 14 sites, with a standard error of about 0.10.", "r²SCAN": 0.83, "HSE06": 1.63, "DD-PBE0": 2.37, "HISS": 2.26, "HSE06, relaxed": 1.65}, {"member": "In:Ga:Zn = 0:1:5, cooled at 30 K/ps", "note": "Over 14 of 14 sites, with a standard error of about 0.09.", "r²SCAN": 0.78, "HSE06": 1.58, "DD-PBE0": 2.23, "HISS": 2.24, "HSE06, relaxed": 1.6}], "agreement": {"margin": 0.17, "all methods": {"on_each_member's_sign": {"agree": 6, "disagree": 0}, "on_each_pair's_order": {"agree": 6, "disagree": 0, "too_close_to_tell": 9}}, "HSE06 against r²SCAN": {"on_each_member's_sign": {"agree": 6, "disagree": 0}, "on_each_pair's_order": {"agree": 8, "disagree": 0, "too_close_to_tell": 7}, "mean_difference": 0.815, "mean_absolute_difference_as_percent_of_the_mean_size": 87.2, "mean_absolute_difference_in_changes_between_members_as_percent_of_their_mean_size": 9.4}, "DD-PBE0 against r²SCAN": {"on_each_member's_sign": {"agree": 6, "disagree": 0}, "on_each_pair's_order": {"agree": 7, "disagree": 0, "too_close_to_tell": 8}, "mean_difference": 1.58, "mean_absolute_difference_as_percent_of_the_mean_size": 168.6, "mean_absolute_difference_in_changes_between_members_as_percent_of_their_mean_size": 44.6}, "HISS against r²SCAN": {"on_each_member's_sign": {"agree": 6, "disagree": 0}, "on_each_pair's_order": {"agree": 8, "disagree": 0, "too_close_to_tell": 7}, "mean_difference": 1.48, "mean_absolute_difference_as_percent_of_the_mean_size": 158.3, "mean_absolute_difference_in_changes_between_members_as_percent_of_their_mean_size": 22.3}, "HSE06, relaxed against r²SCAN": {"on_each_member's_sign": {"agree": 6, "disagree": 0}, "on_each_pair's_order": {"agree": 7, "disagree": 0, "too_close_to_tell": 8}, "mean_difference": 0.828, "mean_absolute_difference_as_percent_of_the_mean_size": 88.6, "mean_absolute_difference_in_changes_between_members_as_percent_of_their_mean_size": 11.5}}}, {"quantity": "the mean over sites of the correlation energy U, which is the second electron's level less the first's, in eV", "methods_and_checks": ["Plane-wave PAW DFT in our DFT code, in periodic amorphous cells of about 72 metal atoms that a learned potential quenched and r²SCAN relaxed. r²SCAN found the structures, and the hybrids are single points there. DD-PBE0 has 1/ε∞ of exact exchange, and HISS is a double range-separated hybrid. Each site is an O that was chosen at random, apart from its cell's others. \"HSE06, relaxed\" is no single point, but has each structure converged again in HSE06. At each charge DFT relaxed starting structures about the site. Where a first round of those gave a form of the wanted sort, with an even number of electrons, a learned potential proposed more. The lowest form of that sort was taken, which needn't be the lowest in the cell. Where hops were searched, it then settled, step by step, into any lower minimum that it reaches with its charge kept, either over less than 0.2 eV or, if that minimum is no hop away, by a way no higher than its lowest hop. The film wasn't annealed about it. At −1 it's the ion N³⁻ at the chosen O's site, or within 2.5 Å of it. At 0 that N has one hole, and at +1 it's bonded to a neighbouring O, wherever the two then lie. A lone N with two holes, or one that is bonded to several O, wasn't searched. A single hole counts as trapped if two atoms have at least 0.45 of its spin in r²SCAN, by Hirshfeld's moments. r²SCAN tends to spread a hole, and to distort the film too little about it. It may find none where a hybrid would, and the hybrids' single points may bind one too weakly. That, or a missed form, would make the correlation energy U too low. A formation energy has the Fermi level at the same method's conduction edge, counts N from ½N₂ and O from ½O₂ at rest, and has Kumagai and Oba's correction for a charge's images. A level (q/q′) is the Fermi level at which those charges' lowest forms tie. Unless they say otherwise, levels are counted from the same method's conduction edge in the perfect cell, with its atoms at rest, so a positive one is in the band. The valence edge is that cell's highest filled level, and a level under it means that the holes would rather be in the band. Two charges' forms may lie at different places, and what is calculated from both then includes the energy of that move. A site that has no such form, as one that traps nothing, has no value. Two sites that lead to one form count once. The methods share their sites, so they can agree on a difference that is only the sites' scatter. At 30 sites of ten such defects in three compositions, r²SCAN's search was repeated with up to twice the starts and other random shakes. Of their 55 forms, 51 kept their energy within 0.05 eV. The other four differed by 0.3 to 0.5 eV (20 to 35% of r²SCAN's mean gap), two each way, so a search can miss a lower form. In cells four times as large, relaxed again in r²SCAN at the lower cutoff and with no new search, 55 formation energies moved by 0.13 eV, and 39 levels by 0.12 (root mean squares; both about 9% of that gap). Those of charged added O, of two holes and of two trapped electrons moved by up to 0.5. At the same structures, 16 r²SCAN levels differed in VASP by 0.04 eV, and 47 formation energies by 0.08 (root mean squares; 3 and 6% of that gap). From each method's conduction edge, 27 two-electron levels of added O, and of N, F or Cl in an O's place, lay on average 0.60 eV higher in r²SCAN than in the RPA with G₀W₀'s edge, and 0.42 higher in HSE06 (20 and 14% of G₀W₀'s gap). DD-PBE0's and HISS's differed from the RPA's by 2 and 4% of it (root mean squares). No energy or level of this defect in an amorphous film was compared with a measurement, so those and their trends with composition are unchecked. In crystals, the enthalpies of making Zn₃N₂, GaN and InN from their metals' oxides and N₂, with O₂ given off, were compared with measured ones, at 298 K and with r²SCAN's harmonic modes. HSE06's were 8% too low (0.39 eV for each N; a root mean square), which misses our bar of 0.2 eV, DD-PBE0's 8%, r²SCAN's 6% and HISS's 3%. HSE06's changes between metals were off by 22% of the measured changes, within our bar of 50%. In crystalline ZnO, the (0/−1) level's depth under the conduction edge was compared with a measured optical threshold. HSE06's was 45% too shallow (0.95 eV), which misses our bar of 0.3 eV, r²SCAN's 72%, DD-PBE0's 30% and HISS's 27%, though a threshold can overstate a level's depth. There HSE06 puts most of the neutral form's hole on N, as is observed. The level's change between oxides is unchecked. HSE06's gap of amorphous InGaZnO₄ is 21% under measured ones, and DD-PBE0's and HISS's are 8 to 9% over."], "members": [{"member": "In:Ga:Zn = 0:1:0, cooled at 10 K/ps", "note": "Over 16 of 16 sites, with a standard error of about 0.15.", "r²SCAN": 0.32, "HSE06": 0.06, "DD-PBE0": 0.15, "HISS": 0.33, "HSE06, relaxed": 0.06}, {"member": "In:Ga:Zn = 0:5:1, cooled at 10 K/ps", "note": "Over 16 of 16 sites, with a standard error of about 0.13.", "r²SCAN": 0.29, "HSE06": 0.02, "DD-PBE0": 0.14, "HISS": 0.34, "HSE06, relaxed": 0.02}, {"member": "In:Ga:Zn = 0:2:1, cooled at 10 K/ps", "note": "Over 16 of 16 sites, with a standard error of about 0.13.", "r²SCAN": 0.36, "HSE06": 0.09, "DD-PBE0": 0.19, "HISS": 0.38, "HSE06, relaxed": 0.09}, {"member": "In:Ga:Zn = 0:1:1, cooled at 10 K/ps", "note": "Over 16 of 16 sites, with a standard error of about 0.10.", "r²SCAN": 0.65, "HSE06": 0.35, "DD-PBE0": 0.44, "HISS": 0.64, "HSE06, relaxed": 0.35}, {"member": "In:Ga:Zn = 0:1:2, cooled at 30 K/ps", "note": "Over 14 of 14 sites, with a standard error of about 0.15.", "r²SCAN": 0.58, "HSE06": 0.25, "DD-PBE0": 0.31, "HISS": 0.48, "HSE06, relaxed": 0.26}, {"member": "In:Ga:Zn = 0:1:5, cooled at 30 K/ps", "note": "Over 14 of 14 sites, with a standard error of about 0.15.", "r²SCAN": 0.58, "HSE06": 0.28, "DD-PBE0": 0.35, "HISS": 0.6, "HSE06, relaxed": 0.28}], "agreement": {"margin": 0.21, "all methods": {"on_each_member's_sign": {"agree": 3, "disagree": 0, "too_close_to_tell": 3}, "on_each_pair's_order": {"agree": 3, "disagree": 0, "too_close_to_tell": 12}}, "HSE06 against r²SCAN": {"on_each_member's_sign": {"agree": 3, "disagree": 0, "too_close_to_tell": 3}, "on_each_pair's_order": {"agree": 6, "disagree": 0, "too_close_to_tell": 9}, "mean_difference": -0.288, "mean_absolute_difference_as_percent_of_the_mean_size": 62.2, "mean_absolute_difference_in_changes_between_members_as_percent_of_their_mean_size": null}, "DD-PBE0 against r²SCAN": {"on_each_member's_sign": {"agree": 3, "disagree": 0, "too_close_to_tell": 3}, "on_each_pair's_order": {"agree": 3, "disagree": 0, "too_close_to_tell": 12}, "mean_difference": -0.2, "mean_absolute_difference_as_percent_of_the_mean_size": 43.2, "mean_absolute_difference_in_changes_between_members_as_percent_of_their_mean_size": null}, "HISS against r²SCAN": {"on_each_member's_sign": {"agree": 6, "disagree": 0}, "on_each_pair's_order": {"agree": 6, "disagree": 0, "too_close_to_tell": 9}, "mean_difference": -0.00167, "mean_absolute_difference_as_percent_of_the_mean_size": 7.6, "mean_absolute_difference_in_changes_between_members_as_percent_of_their_mean_size": null}, "HSE06, relaxed against r²SCAN": {"on_each_member's_sign": {"agree": 3, "disagree": 0, "too_close_to_tell": 3}, "on_each_pair's_order": {"agree": 6, "disagree": 0, "too_close_to_tell": 9}, "mean_difference": -0.287, "mean_absolute_difference_as_percent_of_the_mean_size": 61.9, "mean_absolute_difference_in_changes_between_members_as_percent_of_their_mean_size": null}}}, {"quantity": "the mean over sites of the formation energy at charge +1, in eV", "methods_and_checks": ["Plane-wave PAW DFT in our DFT code, in periodic amorphous cells of about 72 metal atoms that a learned potential quenched and r²SCAN relaxed. r²SCAN found the structures, and the hybrids are single points there. DD-PBE0 has 1/ε∞ of exact exchange, and HISS is a double range-separated hybrid. Each site is an O that was chosen at random, apart from its cell's others. \"HSE06, relaxed\" is no single point, but has each structure converged again in HSE06. At each charge DFT relaxed starting structures about the site. Where a first round of those gave a form of the wanted sort, with an even number of electrons, a learned potential proposed more. The lowest form of that sort was taken, which needn't be the lowest in the cell. Where hops were searched, it then settled, step by step, into any lower minimum that it reaches with its charge kept, either over less than 0.2 eV or, if that minimum is no hop away, by a way no higher than its lowest hop. The film wasn't annealed about it. At −1 it's the ion N³⁻ at the chosen O's site, or within 2.5 Å of it. At 0 that N has one hole, and at +1 it's bonded to a neighbouring O, wherever the two then lie. A lone N with two holes, or one that is bonded to several O, wasn't searched. A single hole counts as trapped if two atoms have at least 0.45 of its spin in r²SCAN, by Hirshfeld's moments. r²SCAN tends to spread a hole, and to distort the film too little about it. It may find none where a hybrid would, and the hybrids' single points may bind one too weakly. That, or a missed form, would make the correlation energy U too low. A formation energy has the Fermi level at the same method's conduction edge, counts N from ½N₂ and O from ½O₂ at rest, and has Kumagai and Oba's correction for a charge's images. A level (q/q′) is the Fermi level at which those charges' lowest forms tie. Unless they say otherwise, levels are counted from the same method's conduction edge in the perfect cell, with its atoms at rest, so a positive one is in the band. The valence edge is that cell's highest filled level, and a level under it means that the holes would rather be in the band. Two charges' forms may lie at different places, and what is calculated from both then includes the energy of that move. A site that has no such form, as one that traps nothing, has no value. Two sites that lead to one form count once. The methods share their sites, so they can agree on a difference that is only the sites' scatter. At 30 sites of ten such defects in three compositions, r²SCAN's search was repeated with up to twice the starts and other random shakes. Of their 55 forms, 51 kept their energy within 0.05 eV. The other four differed by 0.3 to 0.5 eV (20 to 35% of r²SCAN's mean gap), two each way, so a search can miss a lower form. In cells four times as large, relaxed again in r²SCAN at the lower cutoff and with no new search, 55 formation energies moved by 0.13 eV, and 39 levels by 0.12 (root mean squares; both about 9% of that gap). Those of charged added O, of two holes and of two trapped electrons moved by up to 0.5. At the same structures, 16 r²SCAN levels differed in VASP by 0.04 eV, and 47 formation energies by 0.08 (root mean squares; 3 and 6% of that gap). From each method's conduction edge, 27 two-electron levels of added O, and of N, F or Cl in an O's place, lay on average 0.60 eV higher in r²SCAN than in the RPA with G₀W₀'s edge, and 0.42 higher in HSE06 (20 and 14% of G₀W₀'s gap). DD-PBE0's and HISS's differed from the RPA's by 2 and 4% of it (root mean squares). No energy or level of this defect in an amorphous film was compared with a measurement, so those and their trends with composition are unchecked. In crystals, the enthalpies of making Zn₃N₂, GaN and InN from their metals' oxides and N₂, with O₂ given off, were compared with measured ones, at 298 K and with r²SCAN's harmonic modes. HSE06's were 8% too low (0.39 eV for each N; a root mean square), which misses our bar of 0.2 eV, DD-PBE0's 8%, r²SCAN's 6% and HISS's 3%. HSE06's changes between metals were off by 22% of the measured changes, within our bar of 50%. In crystalline ZnO, the (0/−1) level's depth under the conduction edge was compared with a measured optical threshold. HSE06's was 45% too shallow (0.95 eV), which misses our bar of 0.3 eV, r²SCAN's 72%, DD-PBE0's 30% and HISS's 27%, though a threshold can overstate a level's depth. There HSE06 puts most of the neutral form's hole on N, as is observed. The level's change between oxides is unchecked. HSE06's gap of amorphous InGaZnO₄ is 21% under measured ones, and DD-PBE0's and HISS's are 8 to 9% over."], "members": [{"member": "In:Ga:Zn = 0:1:0, cooled at 10 K/ps", "note": "Over 16 of 16 sites, with a standard error of about 0.10.", "r²SCAN": 6.13, "HSE06": 6.31, "DD-PBE0": 6.92, "HISS": 6.96, "HSE06, relaxed": 6.33}, {"member": "In:Ga:Zn = 0:5:1, cooled at 10 K/ps", "note": "Over 16 of 16 sites, with a standard error of about 0.12.", "r²SCAN": 6.02, "HSE06": 6.22, "DD-PBE0": 6.85, "HISS": 6.91, "HSE06, relaxed": 6.23}, {"member": "In:Ga:Zn = 0:2:1, cooled at 10 K/ps", "note": "Over 16 of 16 sites, with a standard error of about 0.09.", "r²SCAN": 5.86, "HSE06": 6.08, "DD-PBE0": 6.73, "HISS": 6.76, "HSE06, relaxed": 6.1}, {"member": "In:Ga:Zn = 0:1:1, cooled at 10 K/ps", "note": "Over 16 of 16 sites, with a standard error of about 0.10.", "r²SCAN": 5.96, "HSE06": 6.21, "DD-PBE0": 6.82, "HISS": 6.88, "HSE06, relaxed": 6.21}, {"member": "In:Ga:Zn = 0:1:2, cooled at 30 K/ps", "note": "Over 14 of 14 sites, with a standard error of about 0.13.", "r²SCAN": 5.73, "HSE06": 5.98, "DD-PBE0": 6.55, "HISS": 6.6, "HSE06, relaxed": 5.98}, {"member": "In:Ga:Zn = 0:1:5, cooled at 30 K/ps", "note": "Over 14 of 14 sites, with a standard error of about 0.17.", "r²SCAN": 5.54, "HSE06": 5.81, "DD-PBE0": 6.33, "HISS": 6.46, "HSE06, relaxed": 5.81}], "agreement": {"margin": 0.24, "all methods": {"on_each_member's_sign": {"agree": 6, "disagree": 0}, "on_each_pair's_order": {"agree": 5, "disagree": 0, "too_close_to_tell": 10}}, "HSE06 against r²SCAN": {"on_each_member's_sign": {"agree": 6, "disagree": 0}, "on_each_pair's_order": {"agree": 5, "disagree": 0, "too_close_to_tell": 10}, "mean_difference": 0.228, "mean_absolute_difference_as_percent_of_the_mean_size": 3.9, "mean_absolute_difference_in_changes_between_members_as_percent_of_their_mean_size": 16.1}, "DD-PBE0 against r²SCAN": {"on_each_member's_sign": {"agree": 6, "disagree": 0}, "on_each_pair's_order": {"agree": 6, "disagree": 0, "too_close_to_tell": 9}, "mean_difference": 0.827, "mean_absolute_difference_as_percent_of_the_mean_size": 14.1, "mean_absolute_difference_in_changes_between_members_as_percent_of_their_mean_size": 15.8}, "HISS against r²SCAN": {"on_each_member's_sign": {"agree": 6, "disagree": 0}, "on_each_pair's_order": {"agree": 6, "disagree": 0, "too_close_to_tell": 9}, "mean_difference": 0.888, "mean_absolute_difference_as_percent_of_the_mean_size": 15.1, "mean_absolute_difference_in_changes_between_members_as_percent_of_their_mean_size": 15.6}, "HSE06, relaxed against r²SCAN": {"on_each_member's_sign": {"agree": 6, "disagree": 0}, "on_each_pair's_order": {"agree": 6, "disagree": 0, "too_close_to_tell": 9}, "mean_difference": 0.237, "mean_absolute_difference_as_percent_of_the_mean_size": 4.0, "mean_absolute_difference_in_changes_between_members_as_percent_of_their_mean_size": 12.2}}}, {"quantity": "the mean over sites of the formation energy at charge 0, in eV", "methods_and_checks": ["Plane-wave PAW DFT in our DFT code, in periodic amorphous cells of about 72 metal atoms that a learned potential quenched and r²SCAN relaxed. r²SCAN found the structures, and the hybrids are single points there. DD-PBE0 has 1/ε∞ of exact exchange, and HISS is a double range-separated hybrid. Each site is an O that was chosen at random, apart from its cell's others. \"HSE06, relaxed\" is no single point, but has each structure converged again in HSE06. At each charge DFT relaxed starting structures about the site. Where a first round of those gave a form of the wanted sort, with an even number of electrons, a learned potential proposed more. The lowest form of that sort was taken, which needn't be the lowest in the cell. Where hops were searched, it then settled, step by step, into any lower minimum that it reaches with its charge kept, either over less than 0.2 eV or, if that minimum is no hop away, by a way no higher than its lowest hop. The film wasn't annealed about it. At −1 it's the ion N³⁻ at the chosen O's site, or within 2.5 Å of it. At 0 that N has one hole, and at +1 it's bonded to a neighbouring O, wherever the two then lie. A lone N with two holes, or one that is bonded to several O, wasn't searched. A single hole counts as trapped if two atoms have at least 0.45 of its spin in r²SCAN, by Hirshfeld's moments. r²SCAN tends to spread a hole, and to distort the film too little about it. It may find none where a hybrid would, and the hybrids' single points may bind one too weakly. That, or a missed form, would make the correlation energy U too low. A formation energy has the Fermi level at the same method's conduction edge, counts N from ½N₂ and O from ½O₂ at rest, and has Kumagai and Oba's correction for a charge's images. A level (q/q′) is the Fermi level at which those charges' lowest forms tie. Unless they say otherwise, levels are counted from the same method's conduction edge in the perfect cell, with its atoms at rest, so a positive one is in the band. The valence edge is that cell's highest filled level, and a level under it means that the holes would rather be in the band. Two charges' forms may lie at different places, and what is calculated from both then includes the energy of that move. A site that has no such form, as one that traps nothing, has no value. Two sites that lead to one form count once. The methods share their sites, so they can agree on a difference that is only the sites' scatter. At 30 sites of ten such defects in three compositions, r²SCAN's search was repeated with up to twice the starts and other random shakes. Of their 55 forms, 51 kept their energy within 0.05 eV. The other four differed by 0.3 to 0.5 eV (20 to 35% of r²SCAN's mean gap), two each way, so a search can miss a lower form. In cells four times as large, relaxed again in r²SCAN at the lower cutoff and with no new search, 55 formation energies moved by 0.13 eV, and 39 levels by 0.12 (root mean squares; both about 9% of that gap). Those of charged added O, of two holes and of two trapped electrons moved by up to 0.5. At the same structures, 16 r²SCAN levels differed in VASP by 0.04 eV, and 47 formation energies by 0.08 (root mean squares; 3 and 6% of that gap). From each method's conduction edge, 27 two-electron levels of added O, and of N, F or Cl in an O's place, lay on average 0.60 eV higher in r²SCAN than in the RPA with G₀W₀'s edge, and 0.42 higher in HSE06 (20 and 14% of G₀W₀'s gap). DD-PBE0's and HISS's differed from the RPA's by 2 and 4% of it (root mean squares). No energy or level of this defect in an amorphous film was compared with a measurement, so those and their trends with composition are unchecked. In crystals, the enthalpies of making Zn₃N₂, GaN and InN from their metals' oxides and N₂, with O₂ given off, were compared with measured ones, at 298 K and with r²SCAN's harmonic modes. HSE06's were 8% too low (0.39 eV for each N; a root mean square), which misses our bar of 0.2 eV, DD-PBE0's 8%, r²SCAN's 6% and HISS's 3%. HSE06's changes between metals were off by 22% of the measured changes, within our bar of 50%. In crystalline ZnO, the (0/−1) level's depth under the conduction edge was compared with a measured optical threshold. HSE06's was 45% too shallow (0.95 eV), which misses our bar of 0.3 eV, r²SCAN's 72%, DD-PBE0's 30% and HISS's 27%, though a threshold can overstate a level's depth. There HSE06 puts most of the neutral form's hole on N, as is observed. The level's change between oxides is unchecked. HSE06's gap of amorphous InGaZnO₄ is 21% under measured ones, and DD-PBE0's and HISS's are 8 to 9% over."], "members": [{"member": "In:Ga:Zn = 0:1:0, cooled at 10 K/ps", "note": "Over 16 of 16 sites, with a standard error of about 0.05.", "r²SCAN": 4.63, "HSE06": 4.71, "DD-PBE0": 4.71, "HISS": 4.77, "HSE06, relaxed": 4.71}, {"member": "In:Ga:Zn = 0:5:1, cooled at 10 K/ps", "note": "Over 16 of 16 sites, with a standard error of about 0.04.", "r²SCAN": 4.56, "HSE06": 4.65, "DD-PBE0": 4.66, "HISS": 4.71, "HSE06, relaxed": 4.64}, {"member": "In:Ga:Zn = 0:2:1, cooled at 10 K/ps", "note": "Over 16 of 16 sites, with a standard error of about 0.05.", "r²SCAN": 4.49, "HSE06": 4.6, "DD-PBE0": 4.62, "HISS": 4.69, "HSE06, relaxed": 4.6}, {"member": "In:Ga:Zn = 0:1:1, cooled at 10 K/ps", "note": "Over 16 of 16 sites, with a standard error of about 0.05.", "r²SCAN": 4.48, "HSE06": 4.62, "DD-PBE0": 4.64, "HISS": 4.71, "HSE06, relaxed": 4.61}, {"member": "In:Ga:Zn = 0:1:2, cooled at 30 K/ps", "note": "Over 14 of 14 sites, with a standard error of about 0.05.", "r²SCAN": 4.43, "HSE06": 4.59, "DD-PBE0": 4.63, "HISS": 4.71, "HSE06, relaxed": 4.58}, {"member": "In:Ga:Zn = 0:1:5, cooled at 30 K/ps", "note": "Over 14 of 14 sites, with a standard error of about 0.05.", "r²SCAN": 4.42, "HSE06": 4.58, "DD-PBE0": 4.6, "HISS": 4.68, "HSE06, relaxed": 4.57}], "agreement": {"margin": 0.08, "all methods": {"on_each_member's_sign": {"agree": 6, "disagree": 0}, "on_each_pair's_order": {"agree": 1, "disagree": 0, "too_close_to_tell": 14}}, "HSE06 against r²SCAN": {"on_each_member's_sign": {"agree": 6, "disagree": 0}, "on_each_pair's_order": {"agree": 4, "disagree": 0, "too_close_to_tell": 11}, "mean_difference": 0.123, "mean_absolute_difference_as_percent_of_the_mean_size": 2.7, "mean_absolute_difference_in_changes_between_members_as_percent_of_their_mean_size": 44.1}, "DD-PBE0 against r²SCAN": {"on_each_member's_sign": {"agree": 6, "disagree": 0}, "on_each_pair's_order": {"agree": 2, "disagree": 0, "too_close_to_tell": 13}, "mean_difference": 0.142, "mean_absolute_difference_as_percent_of_the_mean_size": 3.1, "mean_absolute_difference_in_changes_between_members_as_percent_of_their_mean_size": 60.0}, "HISS against r²SCAN": {"on_each_member's_sign": {"agree": 6, "disagree": 0}, "on_each_pair's_order": {"agree": 1, "disagree": 0, "too_close_to_tell": 14}, "mean_difference": 0.21, "mean_absolute_difference_as_percent_of_the_mean_size": 4.7, "mean_absolute_difference_in_changes_between_members_as_percent_of_their_mean_size": 73.1}, "HSE06, relaxed against r²SCAN": {"on_each_member's_sign": {"agree": 6, "disagree": 0}, "on_each_pair's_order": {"agree": 4, "disagree": 0, "too_close_to_tell": 11}, "mean_difference": 0.117, "mean_absolute_difference_as_percent_of_the_mean_size": 2.6, "mean_absolute_difference_in_changes_between_members_as_percent_of_their_mean_size": 40.0}}}, {"quantity": "the mean over sites of the formation energy at charge −1, in eV", "methods_and_checks": ["Plane-wave PAW DFT in our DFT code, in periodic amorphous cells of about 72 metal atoms that a learned potential quenched and r²SCAN relaxed. r²SCAN found the structures, and the hybrids are single points there. DD-PBE0 has 1/ε∞ of exact exchange, and HISS is a double range-separated hybrid. Each site is an O that was chosen at random, apart from its cell's others. \"HSE06, relaxed\" is no single point, but has each structure converged again in HSE06. At each charge DFT relaxed starting structures about the site. Where a first round of those gave a form of the wanted sort, with an even number of electrons, a learned potential proposed more. The lowest form of that sort was taken, which needn't be the lowest in the cell. Where hops were searched, it then settled, step by step, into any lower minimum that it reaches with its charge kept, either over less than 0.2 eV or, if that minimum is no hop away, by a way no higher than its lowest hop. The film wasn't annealed about it. At −1 it's the ion N³⁻ at the chosen O's site, or within 2.5 Å of it. At 0 that N has one hole, and at +1 it's bonded to a neighbouring O, wherever the two then lie. A lone N with two holes, or one that is bonded to several O, wasn't searched. A single hole counts as trapped if two atoms have at least 0.45 of its spin in r²SCAN, by Hirshfeld's moments. r²SCAN tends to spread a hole, and to distort the film too little about it. It may find none where a hybrid would, and the hybrids' single points may bind one too weakly. That, or a missed form, would make the correlation energy U too low. A formation energy has the Fermi level at the same method's conduction edge, counts N from ½N₂ and O from ½O₂ at rest, and has Kumagai and Oba's correction for a charge's images. A level (q/q′) is the Fermi level at which those charges' lowest forms tie. Unless they say otherwise, levels are counted from the same method's conduction edge in the perfect cell, with its atoms at rest, so a positive one is in the band. The valence edge is that cell's highest filled level, and a level under it means that the holes would rather be in the band. Two charges' forms may lie at different places, and what is calculated from both then includes the energy of that move. A site that has no such form, as one that traps nothing, has no value. Two sites that lead to one form count once. The methods share their sites, so they can agree on a difference that is only the sites' scatter. At 30 sites of ten such defects in three compositions, r²SCAN's search was repeated with up to twice the starts and other random shakes. Of their 55 forms, 51 kept their energy within 0.05 eV. The other four differed by 0.3 to 0.5 eV (20 to 35% of r²SCAN's mean gap), two each way, so a search can miss a lower form. In cells four times as large, relaxed again in r²SCAN at the lower cutoff and with no new search, 55 formation energies moved by 0.13 eV, and 39 levels by 0.12 (root mean squares; both about 9% of that gap). Those of charged added O, of two holes and of two trapped electrons moved by up to 0.5. At the same structures, 16 r²SCAN levels differed in VASP by 0.04 eV, and 47 formation energies by 0.08 (root mean squares; 3 and 6% of that gap). From each method's conduction edge, 27 two-electron levels of added O, and of N, F or Cl in an O's place, lay on average 0.60 eV higher in r²SCAN than in the RPA with G₀W₀'s edge, and 0.42 higher in HSE06 (20 and 14% of G₀W₀'s gap). DD-PBE0's and HISS's differed from the RPA's by 2 and 4% of it (root mean squares). No energy or level of this defect in an amorphous film was compared with a measurement, so those and their trends with composition are unchecked. In crystals, the enthalpies of making Zn₃N₂, GaN and InN from their metals' oxides and N₂, with O₂ given off, were compared with measured ones, at 298 K and with r²SCAN's harmonic modes. HSE06's were 8% too low (0.39 eV for each N; a root mean square), which misses our bar of 0.2 eV, DD-PBE0's 8%, r²SCAN's 6% and HISS's 3%. HSE06's changes between metals were off by 22% of the measured changes, within our bar of 50%. In crystalline ZnO, the (0/−1) level's depth under the conduction edge was compared with a measured optical threshold. HSE06's was 45% too shallow (0.95 eV), which misses our bar of 0.3 eV, r²SCAN's 72%, DD-PBE0's 30% and HISS's 27%, though a threshold can overstate a level's depth. There HSE06 puts most of the neutral form's hole on N, as is observed. The level's change between oxides is unchecked. HSE06's gap of amorphous InGaZnO₄ is 21% under measured ones, and DD-PBE0's and HISS's are 8 to 9% over."], "members": [{"member": "In:Ga:Zn = 0:1:0, cooled at 10 K/ps", "note": "Over 16 of 16 sites, with a standard error of about 0.08.", "r²SCAN": 3.45, "HSE06": 3.17, "DD-PBE0": 2.67, "HISS": 2.91, "HSE06, relaxed": 3.14}, {"member": "In:Ga:Zn = 0:5:1, cooled at 10 K/ps", "note": "Over 16 of 16 sites, with a standard error of about 0.06.", "r²SCAN": 3.38, "HSE06": 3.1, "DD-PBE0": 2.6, "HISS": 2.86, "HSE06, relaxed": 3.07}, {"member": "In:Ga:Zn = 0:2:1, cooled at 10 K/ps", "note": "Over 16 of 16 sites, with a standard error of about 0.09.", "r²SCAN": 3.49, "HSE06": 3.21, "DD-PBE0": 2.7, "HISS": 3.0, "HSE06, relaxed": 3.19}, {"member": "In:Ga:Zn = 0:1:1, cooled at 10 K/ps", "note": "Over 16 of 16 sites, with a standard error of about 0.07.", "r²SCAN": 3.64, "HSE06": 3.38, "DD-PBE0": 2.9, "HISS": 3.19, "HSE06, relaxed": 3.36}, {"member": "In:Ga:Zn = 0:1:2, cooled at 30 K/ps", "note": "Over 14 of 14 sites, with a standard error of about 0.09.", "r²SCAN": 3.71, "HSE06": 3.46, "DD-PBE0": 3.01, "HISS": 3.3, "HSE06, relaxed": 3.44}, {"member": "In:Ga:Zn = 0:1:5, cooled at 30 K/ps", "note": "Over 14 of 14 sites, with a standard error of about 0.08.", "r²SCAN": 3.87, "HSE06": 3.64, "DD-PBE0": 3.23, "HISS": 3.49, "HSE06, relaxed": 3.62}], "agreement": {"margin": 0.13, "all methods": {"on_each_member's_sign": {"agree": 6, "disagree": 0}, "on_each_pair's_order": {"agree": 11, "disagree": 0, "too_close_to_tell": 4}}, "HSE06 against r²SCAN": {"on_each_member's_sign": {"agree": 6, "disagree": 0}, "on_each_pair's_order": {"agree": 11, "disagree": 0, "too_close_to_tell": 4}, "mean_difference": -0.263, "mean_absolute_difference_as_percent_of_the_mean_size": 7.3, "mean_absolute_difference_in_changes_between_members_as_percent_of_their_mean_size": 10.7}, "DD-PBE0 against r²SCAN": {"on_each_member's_sign": {"agree": 6, "disagree": 0}, "on_each_pair's_order": {"agree": 11, "disagree": 0, "too_close_to_tell": 4}, "mean_difference": -0.738, "mean_absolute_difference_as_percent_of_the_mean_size": 20.6, "mean_absolute_difference_in_changes_between_members_as_percent_of_their_mean_size": 30.5}, "HISS against r²SCAN": {"on_each_member's_sign": {"agree": 6, "disagree": 0}, "on_each_pair's_order": {"agree": 11, "disagree": 0, "too_close_to_tell": 4}, "mean_difference": -0.465, "mean_absolute_difference_as_percent_of_the_mean_size": 13.0, "mean_absolute_difference_in_changes_between_members_as_percent_of_their_mean_size": 34.6}, "HSE06, relaxed against r²SCAN": {"on_each_member's_sign": {"agree": 6, "disagree": 0}, "on_each_pair's_order": {"agree": 11, "disagree": 0, "too_close_to_tell": 4}, "mean_difference": -0.287, "mean_absolute_difference_as_percent_of_the_mean_size": 8.0, "mean_absolute_difference_in_changes_between_members_as_percent_of_their_mean_size": 13.0}}}, {"quantity": "the mean over sites of the energy of filling the same site's vacancy from ½N₂, from charge 0 to −1, with electrons at the conduction edge, in eV", "methods_and_checks": ["Plane-wave PAW DFT in our DFT code, in periodic amorphous cells of about 72 metal atoms that a learned potential quenched and r²SCAN relaxed. r²SCAN found the structures, and the hybrids are single points there. DD-PBE0 has 1/ε∞ of exact exchange, and HISS is a double range-separated hybrid. Each site is an O that was chosen at random, apart from its cell's others. \"HSE06, relaxed\" is no single point, but has each structure converged again in HSE06. At each charge DFT relaxed starting structures about the site. Where a first round of those gave a form of the wanted sort, with an even number of electrons, a learned potential proposed more. The lowest form of that sort was taken, which needn't be the lowest in the cell. Where hops were searched, it then settled, step by step, into any lower minimum that it reaches with its charge kept, either over less than 0.2 eV or, if that minimum is no hop away, by a way no higher than its lowest hop. The film wasn't annealed about it. At −1 it's the ion N³⁻ at the chosen O's site, or within 2.5 Å of it. At 0 that N has one hole, and at +1 it's bonded to a neighbouring O, wherever the two then lie. A lone N with two holes, or one that is bonded to several O, wasn't searched. A single hole counts as trapped if two atoms have at least 0.45 of its spin in r²SCAN, by Hirshfeld's moments. r²SCAN tends to spread a hole, and to distort the film too little about it. It may find none where a hybrid would, and the hybrids' single points may bind one too weakly. That, or a missed form, would make the correlation energy U too low. A formation energy has the Fermi level at the same method's conduction edge, counts N from ½N₂ and O from ½O₂ at rest, and has Kumagai and Oba's correction for a charge's images. A level (q/q′) is the Fermi level at which those charges' lowest forms tie. Unless they say otherwise, levels are counted from the same method's conduction edge in the perfect cell, with its atoms at rest, so a positive one is in the band. The valence edge is that cell's highest filled level, and a level under it means that the holes would rather be in the band. Two charges' forms may lie at different places, and what is calculated from both then includes the energy of that move. A site that has no such form, as one that traps nothing, has no value. Two sites that lead to one form count once. The methods share their sites, so they can agree on a difference that is only the sites' scatter. At 30 sites of ten such defects in three compositions, r²SCAN's search was repeated with up to twice the starts and other random shakes. Of their 55 forms, 51 kept their energy within 0.05 eV. The other four differed by 0.3 to 0.5 eV (20 to 35% of r²SCAN's mean gap), two each way, so a search can miss a lower form. In cells four times as large, relaxed again in r²SCAN at the lower cutoff and with no new search, 55 formation energies moved by 0.13 eV, and 39 levels by 0.12 (root mean squares; both about 9% of that gap). Those of charged added O, of two holes and of two trapped electrons moved by up to 0.5. At the same structures, 16 r²SCAN levels differed in VASP by 0.04 eV, and 47 formation energies by 0.08 (root mean squares; 3 and 6% of that gap). From each method's conduction edge, 27 two-electron levels of added O, and of N, F or Cl in an O's place, lay on average 0.60 eV higher in r²SCAN than in the RPA with G₀W₀'s edge, and 0.42 higher in HSE06 (20 and 14% of G₀W₀'s gap). DD-PBE0's and HISS's differed from the RPA's by 2 and 4% of it (root mean squares). No energy or level of this defect in an amorphous film was compared with a measurement, so those and their trends with composition are unchecked. In crystals, the enthalpies of making Zn₃N₂, GaN and InN from their metals' oxides and N₂, with O₂ given off, were compared with measured ones, at 298 K and with r²SCAN's harmonic modes. HSE06's were 8% too low (0.39 eV for each N; a root mean square), which misses our bar of 0.2 eV, DD-PBE0's 8%, r²SCAN's 6% and HISS's 3%. HSE06's changes between metals were off by 22% of the measured changes, within our bar of 50%. In crystalline ZnO, the (0/−1) level's depth under the conduction edge was compared with a measured optical threshold. HSE06's was 45% too shallow (0.95 eV), which misses our bar of 0.3 eV, r²SCAN's 72%, DD-PBE0's 30% and HISS's 27%, though a threshold can overstate a level's depth. There HSE06 puts most of the neutral form's hole on N, as is observed. The level's change between oxides is unchecked. HSE06's gap of amorphous InGaZnO₄ is 21% under measured ones, and DD-PBE0's and HISS's are 8 to 9% over."], "members": [{"member": "In:Ga:Zn = 0:1:0, cooled at 10 K/ps", "note": "Over 14 of 16 sites, with a standard error of about 0.13.", "r²SCAN": -0.68, "HSE06": -0.77, "DD-PBE0": -1.38, "HISS": -1.39, "HSE06, relaxed": -0.8}, {"member": "In:Ga:Zn = 0:5:1, cooled at 10 K/ps", "note": "Over 13 of 16 sites, with a standard error of about 0.12.", "r²SCAN": -0.52, "HSE06": -0.61, "DD-PBE0": -1.22, "HISS": -1.21, "HSE06, relaxed": -0.64}, {"member": "In:Ga:Zn = 0:2:1, cooled at 10 K/ps", "note": "Over 15 of 16 sites, with a standard error of about 0.14.", "r²SCAN": -0.53, "HSE06": -0.66, "DD-PBE0": -1.3, "HISS": -1.29, "HSE06, relaxed": -0.68}, {"member": "In:Ga:Zn = 0:1:1, cooled at 10 K/ps", "note": "Over 16 of 16 sites, with a standard error of about 0.14.", "r²SCAN": -0.3, "HSE06": -0.42, "DD-PBE0": -1.01, "HISS": -1.03, "HSE06, relaxed": -0.43}, {"member": "In:Ga:Zn = 0:1:2, cooled at 30 K/ps", "note": "Over 12 of 14 sites, with a standard error of about 0.13.", "r²SCAN": 0.03, "HSE06": -0.06, "DD-PBE0": -0.61, "HISS": -0.6, "HSE06, relaxed": -0.07}, {"member": "In:Ga:Zn = 0:1:5, cooled at 30 K/ps", "note": "Over 13 of 14 sites, with a standard error of about 0.13.", "r²SCAN": 0.34, "HSE06": 0.24, "DD-PBE0": -0.25, "HISS": -0.34, "HSE06, relaxed": 0.23}], "agreement": {"margin": 0.2, "all methods": {"on_each_member's_sign": {"agree": 4, "disagree": 1, "too_close_to_tell": 1}, "on_each_pair's_order": {"agree": 11, "disagree": 0, "too_close_to_tell": 4}}, "HSE06 against r²SCAN": {"on_each_member's_sign": {"agree": 5, "disagree": 0, "too_close_to_tell": 1}, "on_each_pair's_order": {"agree": 11, "disagree": 0, "too_close_to_tell": 4}, "mean_difference": -0.103, "mean_absolute_difference_as_percent_of_the_mean_size": 25.8, "mean_absolute_difference_in_changes_between_members_as_percent_of_their_mean_size": 4.3}, "DD-PBE0 against r²SCAN": {"on_each_member's_sign": {"agree": 4, "disagree": 1, "too_close_to_tell": 1}, "on_each_pair's_order": {"agree": 12, "disagree": 0, "too_close_to_tell": 3}, "mean_difference": -0.685, "mean_absolute_difference_as_percent_of_the_mean_size": 171.3, "mean_absolute_difference_in_changes_between_members_as_percent_of_their_mean_size": 15.9}, "HISS against r²SCAN": {"on_each_member's_sign": {"agree": 4, "disagree": 1, "too_close_to_tell": 1}, "on_each_pair's_order": {"agree": 11, "disagree": 0, "too_close_to_tell": 4}, "mean_difference": -0.7, "mean_absolute_difference_as_percent_of_the_mean_size": 175.0, "mean_absolute_difference_in_changes_between_members_as_percent_of_their_mean_size": 11.7}, "HSE06, relaxed against r²SCAN": {"on_each_member's_sign": {"agree": 5, "disagree": 0, "too_close_to_tell": 1}, "on_each_pair's_order": {"agree": 12, "disagree": 0, "too_close_to_tell": 3}, "mean_difference": -0.122, "mean_absolute_difference_as_percent_of_the_mean_size": 30.4, "mean_absolute_difference_in_changes_between_members_as_percent_of_their_mean_size": 4.4}}}, {"quantity": "the mean over sites of the energy of filling the same site's vacancy from ½N₂, from charge +2 to −1, with electrons at the conduction edge, in eV", "methods_and_checks": ["Plane-wave PAW DFT in our DFT code, in periodic amorphous cells of about 72 metal atoms that a learned potential quenched and r²SCAN relaxed. r²SCAN found the structures, and the hybrids are single points there. DD-PBE0 has 1/ε∞ of exact exchange, and HISS is a double range-separated hybrid. Each site is an O that was chosen at random, apart from its cell's others. \"HSE06, relaxed\" is no single point, but has each structure converged again in HSE06. At each charge DFT relaxed starting structures about the site. Where a first round of those gave a form of the wanted sort, with an even number of electrons, a learned potential proposed more. The lowest form of that sort was taken, which needn't be the lowest in the cell. Where hops were searched, it then settled, step by step, into any lower minimum that it reaches with its charge kept, either over less than 0.2 eV or, if that minimum is no hop away, by a way no higher than its lowest hop. The film wasn't annealed about it. At −1 it's the ion N³⁻ at the chosen O's site, or within 2.5 Å of it. At 0 that N has one hole, and at +1 it's bonded to a neighbouring O, wherever the two then lie. A lone N with two holes, or one that is bonded to several O, wasn't searched. A single hole counts as trapped if two atoms have at least 0.45 of its spin in r²SCAN, by Hirshfeld's moments. r²SCAN tends to spread a hole, and to distort the film too little about it. It may find none where a hybrid would, and the hybrids' single points may bind one too weakly. That, or a missed form, would make the correlation energy U too low. A formation energy has the Fermi level at the same method's conduction edge, counts N from ½N₂ and O from ½O₂ at rest, and has Kumagai and Oba's correction for a charge's images. A level (q/q′) is the Fermi level at which those charges' lowest forms tie. Unless they say otherwise, levels are counted from the same method's conduction edge in the perfect cell, with its atoms at rest, so a positive one is in the band. The valence edge is that cell's highest filled level, and a level under it means that the holes would rather be in the band. Two charges' forms may lie at different places, and what is calculated from both then includes the energy of that move. A site that has no such form, as one that traps nothing, has no value. Two sites that lead to one form count once. The methods share their sites, so they can agree on a difference that is only the sites' scatter. At 30 sites of ten such defects in three compositions, r²SCAN's search was repeated with up to twice the starts and other random shakes. Of their 55 forms, 51 kept their energy within 0.05 eV. The other four differed by 0.3 to 0.5 eV (20 to 35% of r²SCAN's mean gap), two each way, so a search can miss a lower form. In cells four times as large, relaxed again in r²SCAN at the lower cutoff and with no new search, 55 formation energies moved by 0.13 eV, and 39 levels by 0.12 (root mean squares; both about 9% of that gap). Those of charged added O, of two holes and of two trapped electrons moved by up to 0.5. At the same structures, 16 r²SCAN levels differed in VASP by 0.04 eV, and 47 formation energies by 0.08 (root mean squares; 3 and 6% of that gap). From each method's conduction edge, 27 two-electron levels of added O, and of N, F or Cl in an O's place, lay on average 0.60 eV higher in r²SCAN than in the RPA with G₀W₀'s edge, and 0.42 higher in HSE06 (20 and 14% of G₀W₀'s gap). DD-PBE0's and HISS's differed from the RPA's by 2 and 4% of it (root mean squares). No energy or level of this defect in an amorphous film was compared with a measurement, so those and their trends with composition are unchecked. In crystals, the enthalpies of making Zn₃N₂, GaN and InN from their metals' oxides and N₂, with O₂ given off, were compared with measured ones, at 298 K and with r²SCAN's harmonic modes. HSE06's were 8% too low (0.39 eV for each N; a root mean square), which misses our bar of 0.2 eV, DD-PBE0's 8%, r²SCAN's 6% and HISS's 3%. HSE06's changes between metals were off by 22% of the measured changes, within our bar of 50%. In crystalline ZnO, the (0/−1) level's depth under the conduction edge was compared with a measured optical threshold. HSE06's was 45% too shallow (0.95 eV), which misses our bar of 0.3 eV, r²SCAN's 72%, DD-PBE0's 30% and HISS's 27%, though a threshold can overstate a level's depth. There HSE06 puts most of the neutral form's hole on N, as is observed. The level's change between oxides is unchecked. HSE06's gap of amorphous InGaZnO₄ is 21% under measured ones, and DD-PBE0's and HISS's are 8 to 9% over."], "members": [{"member": "In:Ga:Zn = 0:1:0, cooled at 10 K/ps", "note": "Over 13 of 16 sites, with a standard error of about 0.22.", "r²SCAN": -1.79, "HSE06": -2.39, "DD-PBE0": -4.05, "HISS": -3.77, "HSE06, relaxed": -2.48}, {"member": "In:Ga:Zn = 0:5:1, cooled at 10 K/ps", "note": "Over 12 of 16 sites, with a standard error of about 0.21. Those that have it needn't be typical.", "r²SCAN": -1.46, "HSE06": -2.09, "DD-PBE0": -3.76, "HISS": -3.44, "HSE06, relaxed": -2.16}, {"member": "In:Ga:Zn = 0:2:1, cooled at 10 K/ps", "note": "Over 14 of 16 sites, with a standard error of about 0.22.", "r²SCAN": -1.01, "HSE06": -1.64, "DD-PBE0": -3.35, "HISS": -2.93, "HSE06, relaxed": -1.71}, {"member": "In:Ga:Zn = 0:1:1, cooled at 10 K/ps", "note": "Over 16 of 16 sites, with a standard error of about 0.24.", "r²SCAN": -0.98, "HSE06": -1.64, "DD-PBE0": -3.25, "HISS": -2.89, "HSE06, relaxed": -1.69}, {"member": "In:Ga:Zn = 0:1:2, cooled at 30 K/ps", "note": "Over 12 of 14 sites, with a standard error of about 0.20.", "r²SCAN": -0.37, "HSE06": -1.01, "DD-PBE0": -2.55, "HISS": -2.21, "HSE06, relaxed": -1.05}, {"member": "In:Ga:Zn = 0:1:5, cooled at 30 K/ps", "note": "Over 13 of 14 sites, with a standard error of about 0.23.", "r²SCAN": 0.0, "HSE06": -0.65, "DD-PBE0": -2.02, "HISS": -1.84, "HSE06, relaxed": -0.69}], "agreement": {"margin": 0.34, "all methods": {"on_each_member's_sign": {"agree": 5, "disagree": 0, "too_close_to_tell": 1}, "on_each_pair's_order": {"agree": 13, "disagree": 0, "too_close_to_tell": 2}}, "HSE06 against r²SCAN": {"on_each_member's_sign": {"agree": 5, "disagree": 0, "too_close_to_tell": 1}, "on_each_pair's_order": {"agree": 13, "disagree": 0, "too_close_to_tell": 2}, "mean_difference": -0.635, "mean_absolute_difference_as_percent_of_the_mean_size": 67.9, "mean_absolute_difference_in_changes_between_members_as_percent_of_their_mean_size": 3.0}, "DD-PBE0 against r²SCAN": {"on_each_member's_sign": {"agree": 5, "disagree": 0, "too_close_to_tell": 1}, "on_each_pair's_order": {"agree": 13, "disagree": 0, "too_close_to_tell": 2}, "mean_difference": -2.23, "mean_absolute_difference_as_percent_of_the_mean_size": 238.3, "mean_absolute_difference_in_changes_between_members_as_percent_of_their_mean_size": 16.1}, "HISS against r²SCAN": {"on_each_member's_sign": {"agree": 5, "disagree": 0, "too_close_to_tell": 1}, "on_each_pair's_order": {"agree": 13, "disagree": 0, "too_close_to_tell": 2}, "mean_difference": -1.91, "mean_absolute_difference_as_percent_of_the_mean_size": 204.5, "mean_absolute_difference_in_changes_between_members_as_percent_of_their_mean_size": 9.2}, "HSE06, relaxed against r²SCAN": {"on_each_member's_sign": {"agree": 5, "disagree": 0, "too_close_to_tell": 1}, "on_each_pair's_order": {"agree": 13, "disagree": 0, "too_close_to_tell": 2}, "mean_difference": -0.695, "mean_absolute_difference_as_percent_of_the_mean_size": 74.3, "mean_absolute_difference_in_changes_between_members_as_percent_of_their_mean_size": 1.6}}}]}